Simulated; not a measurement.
{"formula": "HfP2", "space_group": "Pnma", "property": "electric field gradients and quadrupole couplings", "method": {"name": "r²SCAN", "program": "dft", "known_error": "In our tests on 74 crystals, 83 quadrupole couplings of various elements lay typically 10% from the measured ones, and within 25% four times in five, though small ones can be far off."}, "notes": ["The gradients are for atoms at rest. Vzz is the tensor's principal value of largest size. A coupling is the size of eQVzz/h, for the isotope's tabulated quadrupole moment Q (Stone, IAEA, INDC(NDS)-0833, 2021). A site's number counts its element's sites in the structure's order.", "Spin–orbit coupling is left out, which can move the gradients at and beside Hf. In our tests it moved some heavy elements' by next to nothing, and Bi's in Bi₂Se₃ by over half.", "The remaining notes are on the crystal's structure and ground state.", "A real form can lie above another if it is made at high pressure or temperature. DFT can also misrank two forms, as r²SCAN puts rutile above anatase, and hcp Co above bcc."], "caution": "Some of these results are doubtful; see the notes after them.", "structure": {"cell": {"a": 6.475, "b": 3.506, "c": 8.672}, "sites": [["Hf", "4c", 0.2205, 0.25, 0.1633], ["P", "4c", 0.0933, 0.25, 0.8557], ["P", "4c", 0.1088, 0.25, 0.4607]], "relaxed_in": "r²SCAN", "starting_structure": "a calculated one from the Materials Project"}, "values": {"sites": {"Hf": {"Vzz_1e21_V_per_m2": -5.61, "asymmetry": 0.69, "Vzz_axis": "towards a neighbouring P", "isotope": "177Hf", "quadrupole_coupling_size_MHz": 457, "highest_NQR_line_MHz": 92.9}, "P1": {"Vzz_1e21_V_per_m2": 1.69, "asymmetry": 0.98}, "P2": {"Vzz_1e21_V_per_m2": -9.59, "asymmetry": 0.21}}}, "ground_state": {"method": "r²SCAN", "program": "dft", "energy_above_hull_meV_per_atom": 6, "magnetic_order": "none"}, "notes_on_the_results": {"notes": ["At P1 and P2, a coarser mesh of k-points may change the gradient by up to a quarter, or by 0.04 × 10²¹ V/m² where it is small.", "Where the asymmetry is near 1, Vzz's sign and axis say little.", "The remaining notes are on the crystal's structure and ground state.", "The crystal lies 6 meV per atom above another structure of this formula, one from Alexandria in space group I4/mcm."]}, "run_times": {"this_property": ["r²SCAN single point with electric field gradients (12 atoms, 910 k-points): 13 s on 16 vCPUs (Intel Xeon).", "r²SCAN single point with electric field gradients (12 atoms, 420 k-points): 13 s on 4 vCPUs (AMD EPYC).", "Together these used 4.3 vCPU-minutes."]}}